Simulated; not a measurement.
{"material": "amorphous SiO₂/largely crystalline HfO₂ with an oxide layer of 75% Ti and 25% Mo", "family": "dipole layers between amorphous silica and largely crystalline hafnia", "design": {"dopant": "Ti", "codopant": "Mo", "share": 25}, "added_cations_1e14_per_cm2": {"Mo": 1.81, "Ti": 5.44}, "method": "Learned potentials made this structure. NEP89 quenched the two films, and PET-MAD relaxed them, and then, with every mass set to 25 u, melted the middle of the stack at 5000 K, held it at 3200 K for 4.5 ps, cooled it to 1400 K in 9 ps and then to 100 K, and relaxed it. r²SCAN at 500 eV (PAW, Γ point, dipole correction) then relaxed it for up to 12 steps, towards 0.12 eV/Å. Atoms tagged 0 stayed where the potentials put them, and those tagged 2 moved as one body. The undoped stacks' and crystalline oxides' values were calculated beforehand in the DFT code, with the same PAW files. A threshold shift is the vacuum step of a blank, which is the same stack with a layer of HfO₂, less this stack's.", "check_against_measurements": "This method missed its check: for six elements, differences between mean shifts were 0.32 V off, where 0.25 was allowed and predicting no change gives 0.44. That supports a large change's direction, and not its size. The other quantities are unchecked. No measured shift was compared for Mo. Measured with Ti alone, in other stacks: about +0.25 V for 1 nm of its oxide (Maeng et al., Applied Physics Letters 96, 082905, 2010).", "limits": "There is no silicon channel, gate metal or fixed charge, and the layer was put at the interface by hand. The potentials have no explicit long-range electrostatics. PET-MAD's energies favour large dipoles more than r²SCAN's do, so it probably exaggerates differences between layers. The slab's free faces can set its gap. The melt's height is fixed by an assumed volume for each oxide, which the added thickness mostly repeats.", "note": "This is one small glass. Its step scatters from glass to glass by 0.6 to 1.2 V, depending on the layer, so only the mean of many is a prediction. A state's shares are as the DFT code divides it among the atoms, and another division would give other shares.", "zero_of_the_shifts": "The blank only adds HfO₂ to HfO₂, which should shift nothing, yet its vacuum step lies 0.26 ± 0.05 V from that of the stack with no layer, for an unknown cause. So the zero of these shifts is unsure by about that much, and those from the blank were mostly more negative than the measured ones. This layer's mean shift is negative from the blank and positive from the stack with no layer, so the calculation doesn't show which way it moves a threshold.", "threshold_shift_of_all_cells_V": {"mean": -0.128, "standard_error": 0.061, "cells": 125, "mean_from_the_stack_with_no_layer": 0.131}, "r2SCAN": {"vacuum_step_hafnia_less_silica_eV": -2.083, "slab_gap_eV": 2.232, "highest_filled_state_shares": {"Si": 0.02, "O": 0.94, "Hf": 0.01, "Ti": 0.03, "Mo": 0.0}, "lowest_empty_state_shares": {"Si": 0.01, "O": 0.35, "Hf": 0.02, "Ti": 0.17, "Mo": 0.45}, "threshold_shift_V": 0.166, "largest_force_left_eV_per_angstrom": 0.098, "dopants": {"Mo": {"effective_coordination_number": 4.17, "oxygen_bond_angstrom": 1.793, "share_of_its_oxygens_on_Si": 0.11, "share_of_its_oxygens_on_Hf": 0.44}, "Ti": {"effective_coordination_number": 4.37, "oxygen_bond_angstrom": 1.87, "share_of_its_oxygens_on_Si": 0.46, "share_of_its_oxygens_on_Hf": 0.42}}, "Si_O_Si_bridges": 41, "oxygens_on_one_Si": 14, "O_O_bonds": 0}, "structure_from_the_learned_potentials": {"cell_angstrom": [10.5, 10.5, 29.0], "elements": "Si Si O O Si O Si O O O O O Si O O O Si O O O O Si O O Si O O O O O Si O O O O O O Si O O Si O O O Si O O O O O O Si O Si O O O Si O Si Si O Si Si Si Si Si O Si O Si O O O O Hf O Hf O O Hf O O Hf Hf Hf O Hf Hf O Hf O O O O O O O O Hf Hf O O O Hf Hf O Hf O O O O O Hf O O Hf Hf O O O Hf O O O O O Hf O O O Hf Hf O O O O Hf Hf Hf O O O O O O O Ti Ti Ti O O O O O O Mo Ti O Ti Ti O O O O O O Mo O O", "tags": "11101100101010010100111100111001100011101110011100100000011110100000011022212222111112112111122221212221221222112112221111211121112221221121212111111111111111111111111111", "positions_angstrom": [[0.201, 7.245, 11.007], [1.94, 4.937, 10.209], [9.564, 7.549, 9.864], [8.092, 8.083, 7.585], [0.211, 2.833, 8.936], [10.019, 6.301, 12.146], [3.524, 4.917, 7.611], [3.116, 3.634, 6.666], [2.076, 10.046, 10.136], [4.098, 6.416, 5.119], [4.929, 3.227, 11.546], [0.769, 2.7, 5.69], [1.662, 9.83, 11.692], [2.774, 8.664, 6.089], [2.64, 6.227, 7.252], [7.13, 2.009, 9.888], [5.498, 5.743, 5.751], [0.588, 4.237, 9.657], [1.29, 6.825, 5.163], [4.812, 10.078, 5.683], [3.876, 8.118, 9.846], [4.046, 4.533, 12.076], [1.504, 6.487, 10.418], [4.654, 10.471, 10.669], [6.309, 0.128, 5.877], [5.06, 5.32, 7.258], [5.501, 8.2, 11.986], [4.462, 5.91, 11.328], [3.168, 4.679, 9.163], [6.863, 2.955, 7.32], [2.055, 2.389, 6.646], [5.015, 2.124, 8.889], [8.555, 7.436, 15.719], [10.346, 6.828, 7.504], [1.585, 2.335, 8.204], [8.13, 5.674, 8.598], [0.925, 0.696, 12.179], [8.321, 9.838, 12.933], [6.803, 10.078, 13.402], [6.619, 6.899, 5.695], [10.05, 1.437, 11.728], [10.152, 1.917, 10.163], [6.178, 7.013, 9.694], [3.594, 10.123, 8.118], [2.75, 7.057, 5.858], [7.587, 5.586, 11.314], [6.1, 4.369, 9.603], [8.25, 8.182, 12.97], [6.418, 1.572, 5.118], [9.166, 7.465, 5.263], [8.877, 0.265, 11.75], [3.431, 10.082, 6.512], [10.021, 4.987, 5.753], [7.791, 7.989, 5.978], [2.642, 0.963, 6.148], [6.151, 4.342, 5.144], [6.517, 0.387, 7.462], [9.527, 7.529, 17.037], [0.571, 8.626, 11.744], [3.592, 9.715, 9.664], [5.688, 2.92, 10.149], [9.66, 3.036, 7.673], [7.012, 5.64, 9.776], [9.029, 7.041, 8.424], [10.364, 6.546, 5.893], [6.956, 3.012, 5.687], [6.589, 1.735, 8.348], [8.534, 3.008, 5.291], [9.867, 3.431, 6.098], [2.491, 4.294, 11.606], [4.973, 7.33, 10.744], [7.341, 9.453, 5.424], [5.965, 7.366, 23.876], [8.357, 9.115, 21.869], [3.157, 0.365, 23.824], [5.159, 3.923, 18.226], [5.636, 2.116, 22.065], [9.774, 0.362, 22.354], [5.964, 0.366, 23.876], [3.108, 9.116, 21.867], [4.768, 5.794, 15.252], [7.09, 0.062, 19.428], [1.814, 7.384, 19.684], [2.716, 2.277, 19.809], [0.418, 0.209, 18.371], [7.108, 9.115, 23.454], [6.568, 6.405, 14.284], [8.241, 1.939, 19.551], [4.523, 7.365, 22.349], [6.5, 5.253, 19.007], [2.951, 9.061, 19.739], [1.356, 2.069, 17.895], [2.997, 9.426, 12.492], [5.636, 5.615, 22.064], [3.107, 2.116, 21.867], [0.715, 0.362, 23.88], [3.107, 5.618, 21.867], [1.706, 3.994, 19.756], [8.405, 3.866, 23.828], [8.311, 5.714, 19.708], [1.86, 5.612, 23.454], [5.964, 3.866, 23.878], [0.385, 9.114, 22.066], [0.514, 7.312, 16.508], [7.11, 5.614, 23.454], [1.86, 2.113, 23.454], [8.423, 1.994, 15.138], [7.109, 2.114, 23.455], [0.715, 3.863, 23.882], [3.156, 3.865, 23.822], [6.51, 2.415, 18.667], [4.285, 7.338, 20.29], [8.357, 2.116, 21.87], [5.442, 7.197, 18.51], [6.059, 7.251, 16.584], [3.157, 7.366, 23.825], [9.772, 7.363, 22.355], [4.524, 3.866, 22.35], [1.743, 0.412, 19.893], [9.001, 3.806, 19.995], [8.622, 5.021, 14.086], [2.754, 5.686, 19.852], [0.385, 5.613, 22.068], [7.569, 9.901, 16.267], [4.186, 4.771, 13.665], [9.49, 7.318, 20.296], [0.384, 2.114, 22.069], [5.332, 0.555, 18.463], [4.283, 3.83, 20.19], [7.056, 7.626, 19.582], [0.716, 7.363, 23.879], [1.861, 9.112, 23.453], [9.773, 3.863, 22.355], [4.491, 0.78, 13.629], [8.406, 7.366, 23.829], [8.406, 0.364, 23.827], [4.263, 0.448, 20.204], [8.403, 9.031, 19.799], [4.524, 0.367, 22.351], [6.769, 8.394, 14.85], [5.635, 9.116, 22.064], [9.083, 1.312, 17.799], [8.357, 5.617, 21.869], [3.951, 2.193, 18.193], [5.024, 0.415, 16.514], [8.773, 4.142, 16.263], [4.568, 9.052, 18.422], [4.804, 9.903, 12.421], [4.009, 10.42, 15.107], [2.114, 8.19, 16.397], [0.162, 0.184, 16.27], [6.032, 4.615, 16.354], [8.86, 6.234, 17.796], [1.899, 9.347, 17.933], [9.497, 8.897, 18.014], [9.25, 10.146, 14.264], [8.939, 0.478, 15.918], [8.325, 6.316, 12.742], [3.333, 4.062, 16.421], [9.488, 3.452, 14.532], [7.766, 5.52, 15.948], [2.367, 9.454, 15.249], [9.751, 2.601, 12.868], [4.039, 5.695, 18.272], [9.605, 0.33, 20.121], [2.715, 1.539, 15.454], [0.72, 3.435, 15.329], [2.081, 2.824, 16.354], [3.306, 6.908, 15.966], [4.887, 8.84, 14.602]]}, "structure_after_r2SCAN": {"cell_angstrom": [10.5, 10.5, 29.0], "elements": "Si Si O O Si O Si O O O O O Si O O O Si O O O O Si O O Si O O O O O Si O O O O O O Si O O Si O O O Si O O O O O O Si O Si O O O Si O Si Si O Si Si Si Si Si O Si O Si O O O O Hf O Hf O O Hf O O Hf Hf Hf O Hf Hf O Hf O O O O O O O O Hf Hf O O O Hf Hf O Hf O O O O O Hf O O Hf Hf O O O Hf O O O O O Hf O O O Hf Hf O O O O Hf Hf Hf O O O O O O O Ti Ti Ti O O O O O O Mo Ti O Ti Ti O O O O O O Mo O O", "tags": "11101100101010010100111100111001100011101110011100100000011110100000011022212222111112112111122221212221221222112112221111211121112221221121212111111111111111111111111111", "positions_angstrom": [[0.181, 7.219, 11.003], [1.901, 4.93, 10.174], [9.549, 7.552, 9.869], [8.092, 8.083, 7.585], [0.208, 2.829, 8.913], [10.003, 6.254, 12.13], [3.524, 4.917, 7.611], [3.116, 3.634, 6.666], [2.036, 10.003, 10.112], [4.098, 6.416, 5.119], [4.881, 3.194, 11.503], [0.769, 2.7, 5.69], [1.635, 9.8, 11.671], [2.774, 8.664, 6.089], [2.64, 6.227, 7.252], [7.109, 2.019, 9.892], [5.498, 5.743, 5.751], [0.548, 4.245, 9.623], [1.29, 6.825, 5.163], [4.812, 10.078, 5.683], [3.824, 8.079, 9.817], [3.981, 4.485, 12.015], [1.484, 6.481, 10.402], [4.634, 10.441, 10.607], [6.309, 0.128, 5.877], [5.06, 5.32, 7.258], [5.474, 8.156, 11.929], [4.406, 5.879, 11.306], [3.149, 4.678, 9.157], [6.863, 2.955, 7.32], [2.055, 2.389, 6.646], [5.004, 2.111, 8.859], [8.47, 7.303, 15.549], [10.346, 6.828, 7.504], [1.585, 2.335, 8.204], [8.13, 5.674, 8.598], [0.885, 0.66, 12.15], [8.279, 9.765, 12.79], [6.772, 10.047, 13.264], [6.619, 6.899, 5.695], [10.015, 1.372, 11.648], [10.155, 1.885, 10.11], [6.13, 6.981, 9.652], [3.594, 10.123, 8.118], [2.75, 7.057, 5.858], [7.56, 5.528, 11.254], [6.041, 4.363, 9.565], [8.174, 8.113, 12.847], [6.418, 1.572, 5.118], [9.166, 7.465, 5.263], [8.857, 0.189, 11.616], [3.431, 10.082, 6.512], [10.021, 4.987, 5.753], [7.791, 7.989, 5.978], [2.642, 0.963, 6.148], [6.151, 4.342, 5.144], [6.517, 0.387, 7.462], [9.451, 7.406, 16.86], [0.558, 8.588, 11.759], [3.553, 9.677, 9.639], [5.658, 2.909, 10.118], [9.66, 3.036, 7.673], [6.974, 5.618, 9.723], [9.029, 7.041, 8.424], [10.364, 6.546, 5.893], [6.956, 3.012, 5.687], [6.589, 1.735, 8.348], [8.534, 3.008, 5.291], [9.867, 3.431, 6.098], [2.426, 4.256, 11.563], [4.924, 7.286, 10.7], [7.341, 9.453, 5.424], [5.839, 7.222, 23.703], [8.231, 8.971, 21.695], [3.031, 0.221, 23.65], [5.081, 3.79, 18.069], [5.51, 1.972, 21.892], [9.648, 0.218, 22.181], [5.838, 0.222, 23.703], [2.982, 8.973, 21.693], [4.694, 5.717, 15.158], [6.998, -0.064, 19.276], [1.722, 7.24, 19.502], [2.622, 2.142, 19.63], [0.325, 0.094, 18.197], [6.982, 8.971, 23.28], [6.476, 6.313, 14.167], [8.147, 1.799, 19.378], [4.397, 7.222, 22.176], [6.411, 5.119, 18.863], [2.846, 8.929, 19.559], [1.277, 1.948, 17.734], [2.988, 9.425, 12.45], [5.51, 5.471, 21.891], [2.981, 1.973, 21.694], [0.589, 0.218, 23.706], [2.981, 5.475, 21.694], [1.62, 3.864, 19.577], [8.279, 3.723, 23.655], [8.226, 5.577, 19.536], [1.734, 5.469, 23.281], [5.838, 3.723, 23.704], [0.259, 8.97, 21.893], [0.427, 7.195, 16.306], [6.984, 5.471, 23.281], [1.734, 1.969, 23.281], [8.332, 1.883, 14.99], [6.983, 1.971, 23.281], [0.589, 3.72, 23.709], [3.029, 3.721, 23.649], [6.424, 2.286, 18.503], [4.181, 7.198, 20.118], [8.231, 1.973, 21.696], [5.348, 7.077, 18.354], [5.978, 7.158, 16.442], [3.031, 7.222, 23.652], [9.646, 7.219, 22.181], [4.398, 3.723, 22.177], [1.645, 0.282, 19.724], [8.91, 3.67, 19.841], [8.52, 4.904, 13.986], [2.67, 5.549, 19.672], [0.259, 5.47, 21.894], [7.479, 9.792, 16.103], [4.101, 4.682, 13.605], [9.391, 7.187, 20.128], [0.258, 1.97, 21.896], [5.246, 0.437, 18.318], [4.189, 3.692, 20.023], [6.972, 7.494, 19.404], [0.59, 7.219, 23.706], [1.735, 8.968, 23.28], [9.646, 3.719, 22.182], [4.506, 0.777, 13.527], [8.28, 7.222, 23.656], [8.28, 0.22, 23.654], [4.158, 0.32, 20.039], [8.314, 8.896, 19.623], [4.398, 0.223, 22.178], [6.69, 8.322, 14.699], [5.509, 8.972, 21.89], [8.994, 1.187, 17.646], [8.231, 5.474, 21.696], [3.86, 2.065, 18.022], [4.94, 0.33, 16.375], [8.678, 4.018, 16.161], [4.476, 8.933, 18.274], [4.81, 9.879, 12.343], [3.934, 10.382, 14.957], [2.013, 8.117, 16.209], [0.087, 0.084, 16.117], [5.959, 4.51, 16.222], [8.79, 6.116, 17.632], [1.793, 9.219, 17.773], [9.403, 8.762, 17.835], [9.224, 10.045, 14.109], [8.861, 0.363, 15.752], [8.294, 6.245, 12.681], [3.236, 3.981, 16.282], [9.395, 3.352, 14.43], [7.677, 5.407, 15.819], [2.287, 9.406, 15.093], [9.676, 2.528, 12.776], [3.967, 5.562, 18.1], [9.51, 0.183, 19.959], [2.621, 1.486, 15.242], [0.628, 3.371, 15.22], [1.998, 2.732, 16.203], [3.249, 6.871, 15.85], [4.825, 8.81, 14.465]]}, "run_times": ["melt and quench of 2 cells with the learned potential PET-MAD, 64 runs (170 atoms): 2,052 to 5,872 s each on 4 vCPUs (AMD EPYC, Intel Xeon).", "r²SCAN relaxation, 127 runs (170 atoms): 117 to 719 s each on 16 vCPUs (AMD EPYC, Intel Xeon).", "HSE06 single point, 4 runs (170 atoms): 478 to 1,026 s each on 16 vCPUs (AMD EPYC, Intel Xeon)."]}